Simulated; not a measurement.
{"formula": "Ca5ZnO6", "space_group": "C2/m", "property": "point defect", "of": {"defect": "Ni on Zn's site"}, "method": {"name": "r²SCAN supercell at one k-point, searched from several starting structures in PBEsol, relaxed in VASP, given its energies by single points in our DFT code, corrected for its size, and set against HSE06's band edges", "program": "VASP 6.6.1 for the supercells' structures, with our DFT code for their energies, our DFT code for the band edges and the permittivity, and pydefect 0.10.1 for the correction", "known_error": "Twenty-nine levels of Ti to Cu, nearly all in tetrahedral semiconductors, were 0.2 eV from measured ones on average, but both in gaps of over 3.5 eV were 0.8 too high; formation energies were 0.5 eV off for Schottky and Frenkel pairs, nearly all in halides, and a like calculation of neutral oxygen vacancies was 0.8 eV off. All those tests but the oxygen vacancies' had VASP's energies for the supercells, and not our DFT code's. The cells weren't relaxed again in our DFT code, which would usually change the energies only slightly. A capture's relaxation and emission peak are more sensitive to that."}, "notes": ["Charges from +2 to −2 were calculated, in a supercell of 72 atoms whose images lie 10.0 Å apart. There, at one mean-value k-point, away from Γ, VASP relaxed 23 defect structures with PBEsol, and then, with r²SCAN, the best at each charge that the defect held. A relaxation stops, often at its first step in the second functional, once it is predicted to gain under 4 meV more in the first or 8 meV in the second, and that gain is counted. One that runs out of steps may have up to 50 meV left. The size correction (after Kumagai and Oba) uses a static permittivity of 27 to 72 by axis.", "Where Ni has a partly filled d or f shell, its levels are less sure, since r²SCAN misplaces such a shell.", "The remaining notes are on the crystal's structure and ground state.", "The gap in r²SCAN is typically 20 to 30% too narrow, by our tests."], "caution": "Some of these results are doubtful; see the notes after them.", "structure": {"cell": {"a": 5.769, "b": 10.009, "c": 5.758, "beta": 109.37}, "sites": [["Ca", "2a", 0, 0, 0], ["Ca", "4g", 0, 0.3361, 0], ["Ca", "4h", 0, 0.1672, 0.5], ["Zn", "2d", 0, 0.5, 0.5], ["O", "4i", 0.2589, 0, 0.7417], ["O", "8j", 0.2444, 0.3381, 0.7465]], "relaxed_in": "r²SCAN", "starting_structure": "a calculated one from the Alexandria database"}, "values": {"host_band_gap_eV": 5.14, "stable_charges": [2, 1, 0, -1, -2], "transition_levels": [{"charges": "+2/+1", "above_valence_band_eV": 1.19, "below_conduction_band_eV": 3.96}, {"charges": "+1/0", "above_valence_band_eV": 1.29, "below_conduction_band_eV": 3.86}, {"charges": "0/-1", "above_valence_band_eV": 4.25, "below_conduction_band_eV": 0.89}, {"charges": "-1/-2", "above_valence_band_eV": 4.75, "below_conduction_band_eV": 0.39}], "formation_energy_with_fermi_level_at_valence_band_top_eV": {"+2": -2.46, "+1": -1.28, "0": 0.01, "-1": 4.26, "-2": 9.01}, "formation_energy_with_fermi_level_in_mid_gap_eV": 0.01, "growth_for_these_energies": {"favours_the_defect": "most", "chemical_potentials_from_elements_at_0_K_eV": {"Ni": 0.0, "Zn": -0.94}, "in_equilibrium_with": ["the phases into which the crystal would decompose, in its place", "solid ZnO from the Materials Project", "solid NiO from the Materials Project"]}, "unpaired_electrons": {"+2": 0, "+1": 1, "0": 2, "-1": 1, "-2": 0}, "capture_of_a_carrier": {"charge_before": 1, "captures": "electron", "zero_phonon_line_eV": 3.86, "relaxation_energy_eV": 1.56, "mean_phonon_energy_meV": 53, "huang_rhys_factor": 29.3, "classical_barrier_to_nonradiative_capture_eV": 0.85, "emission_peak_if_radiative_eV": 2.3, "emission_width_at_300_K_eV": 0.77}}, "ground_state": {"method": "r²SCAN", "program": "our DFT code", "energy_above_hull_meV_per_atom": 58, "magnetic_order": "none"}, "notes_on_the_results": {"notes": ["Aligned by the mean electrostatic potential, HSE06's valence-band top lies 0.73 eV below r²SCAN's, and its conduction-band bottom 0.24 eV above r²SCAN's, whose gap is 4.17 eV with the supercell's settings. Unless it is said below, a deep level stays put while those edges move, so its depth changes by that edge's shift.", "The formation energies and levels are from single points in our DFT code with r²SCAN, at the same k-point, on the structures that VASP relaxed: the perfect cell's and the defect's at charges of +2, +1, 0, −1 and −2. The elements' energies are our DFT code's too, as the chemical potentials are. The structures, the spins, the orbitals that decide which states count and the relaxation that follows a capture are VASP's. So are r²SCAN's own gap and band edges above, and the energy by which the perfect crystal traps a carrier, which therefore compares only roughly with the energies here.", "At a charge of 0, with two unpaired electrons and 83% of the atoms' spin on one Ni, it has 6 O at 2.23 to 2.29 Å, where Zn had 6 O at 2.27 to 2.30 Å. At a charge of −1, with one unpaired electron and 90% of the atoms' spin on one Ni, it has 2 O at 2.02 Å, where Zn had 6 O at 2.27 to 2.30 Å (of which 4 O are now 2.57 to 2.85 Å away), and lies 0.5 Å off the site. At a charge of +1, with one unpaired electron and 73% of the atoms' spin on one Ni, it has 6 O at 2.00 to 2.40 Å, where Zn had 6 O at 2.27 to 2.30 Å. At a charge of +2, it has 6 O at 2.00 Å, where Zn had 6 O at 2.27 to 2.30 Å. At a charge of −2, it has 2 O at 1.94 Å, where Zn had 6 O at 2.27 to 2.30 Å (of which 4 O are now 2.73 to 3.31 Å away), and lies 1.0 Å off the site.", "These energies put the crystal 58 meV per atom above its competing phases of other formulas, so it is taken as level with them, which narrows the chemical potentials' range or fixes them.", "At a charge of +1 the defect can capture an electron from the conduction-band bottom, which frees 3.86 eV. The atoms then move, by 2.5 amu^½ Å in mass-weighted distance, and give 1.56 eV to phonons, so the emission peaks at 2.30 eV. Of that relaxation, 0.48 eV is the correction for the cell's size, mostly for the ions' polarisation beyond it. The motion and its forces are only those within the cell. By the forces that set off that motion, the phonons' mean energy is 53 meV, and so the Huang–Rhys factor is 29. That makes the band 0.68 eV wide at half its height in the cold, and 0.77 eV at 300 K. The two states' parabolas cross 0.85 eV up, which is the classical barrier to capture without light. Any error in HSE06's gap passes into these energies. Stiff modes rule the phonons' mean energy, so the Huang–Rhys factor is a lower bound. This isn't the light of a transition within Ni's own d or f shells, which wasn't calculated. The electron is taken from its band's edge, though by this method it first traps itself in this crystal, by 0.45 eV, which would lower the zero-phonon line by as much. In our tests in GaN, this method's emission peaks were 0.15 to 0.9 eV too low.", "O₂ is taken as no richer than at 1000 K and 1 bar, and all else is at 0 K. With the Fermi level less than 1.28 eV above the valence-band top, or less than 0.88 eV below the conduction-band bottom, its energy is below zero, so it would form until it had pushed the Fermi level back. No growth is in equilibrium with so unstable a crystal. Its own atoms' chemical potentials are on average 0.06 eV higher than those that are used, and one element's may be many times that, which would shift the formation energies, but not the levels.", "By this method, the last electron at a charge of −2 is bound hardly more deeply, if at all, than one that traps itself in the perfect crystal, which gains 0.45 eV with its self-interaction avoided. So it may belong or pass to the host, and that charge may not be stable. The charge +1 is stable by only 0.05 eV, which is within this method's error, so it may not be stable at all. An electron that might trap itself beside it wasn't sought. Only the nearest neighbours are listed, so longer bonds may be left out. HSE06 often makes so wide a gap too narrow, by a few tenths of an eV or, in the widest, by over 2 eV, so levels may lie further from one edge or both than is given, and one just inside the true gap may be missed. The edges' error also passes into the formation energies of charged states, and of those with a shallow or localised carrier."]}, "run_times": {"this_property": ["Our DFT code, r²SCAN single point, 7 runs: from 4 s (12 atoms, 4×4×4 k-mesh) to 2.5 min (72 atoms, 1 k-point, spin-polarised, charged cell) on 4 vCPUs, summing to 8.2 min.", "Our DFT code, HSE06 single point with band energies (12 atoms, 36 k-points, bands at 4 k-points): 48 s on 16 vCPUs (AMD EPYC).", "Our DFT code, r²SCAN single point with band energies (12 atoms, 5×5×5 k-mesh, bands at 4 k-points): 12 s on 4 vCPUs (AMD EPYC).", "Our DFT code, r²SCAN DFPT Γ-point phonons, permittivity and Born charges with their ground state (12 atoms, 4×4×4 k-mesh, further k-points of its own for the field's response): 31 s on 16 vCPUs (AMD EPYC).", "pydefect, finite-size charge corrections, 26 runs: 2 to 4 s each on 4 vCPUs, summing to 60 s.", "Its runs, timed or not, include those on the perfect crystal, and any on an element, but not those behind its hull of competing phases."]}}